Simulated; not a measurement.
{"formula": "LiBaEuO3", "space_group": "Cmcm", "property": "Mössbauer parameters", "of": {"nucleus": "151Eu"}, "method": {"name": "r²SCAN", "program": "dft", "known_error": "In our tests its isomer shifts missed 26 measured ones by 1.3 mm/s on average, of a range of 14."}, "notes": ["The parameters are for atoms at rest. Velocities are for the γ ray of 21.54 keV. The coupling is eQVzz, for the ground level's tabulated quadrupole moment Q of +903 mb (Stone, IAEA, INDC(NDS)-0833, 2021).", "The isomer shift is against EuF₃, from the density at the nucleus by a straight line that is fitted to the measured shifts of 26 sites. It spreads the shifts of Eu(II) about half as widely again as they are measured. For Eu(III) it has held only in oxides and a fluoride. Beside Cl and Br, r²SCAN left that ion partly divalent, and its shift 4 mm/s too low. We haven't compared this nucleus's calculated couplings with measured ones.", "Spin–orbit coupling is left out, which can move the gradients at and beside Eu. In our tests it moved some heavy elements' by next to nothing, and Bi's in Bi₂Se₃ by over half.", "The gradients are those of the magnetic state, whose order, uneven filling of the orbitals or slight distortion can give a site a gradient or an asymmetry that the structure's symmetry forbids.", "The line was fitted to shifts from −13.6 to +0.8 mm/s, so one outside that range may be further off.", "The remaining notes are on the crystal's structure and ground state.", "r²SCAN puts Eu's filled 4f levels too high, which narrows the gap of a compound of divalent Eu or closes it, and its volume can be 5% too small. It also binds trivalent Eu too weakly, by about 0.6 eV for each Eu atom beyond its usual error, in our test against measurement.", "Beside the open 4f shell of trivalent Ce, Eu or Yb, the gap in r²SCAN usually opens at the 4f levels, and was 4 to 8 times too narrow in our tests on five oxides.", "r²SCAN can choose the wrong magnetic order, or give one to a crystal that really has none."], "caution": "The crystal's structure or ground state is in some doubt; see the notes after the results.", "structure": {"cell": {"a": 3.552, "b": 11.474, "c": 8.964}, "sites": [["Li", "4c", 0, 0.4708, 0.25], ["Ba", "4c", 0, 0.744, 0.25], ["Eu", "4a", 0, 0, 0], ["O", "4c", 0, 0.0593, 0.25], ["O", "8f", 0, 0.3801, 0.0737]], "relaxed_in": "r²SCAN", "starting_structure": "a guess, made by putting other elements into another crystal's structure, and relaxing or resizing it with learned potentials"}, "values": {"sites": {"Eu": {"isomer_shift_mm_per_s": 2.0, "quadrupole_coupling_mm_per_s": null}}}, "ground_state": {"method": "r²SCAN", "program": "dft", "energy_above_hull_meV_per_atom": 0, "magnetic_order": "ferromagnetic", "kind_of_order_is_decided_in_this_method": false}, "notes_on_the_results": {"notes": ["At Eu the calculation gives a quadrupole coupling eQVzz of +17.43 mm/s, from Vzz = +13.9 along b and η = 0.20, with Vzz in 10²¹ V/m².", "No quadrupole coupling is given as a value, since the f shell isn't half full, and this calculation can't be relied on for which of its orbitals are filled.", "No hyperfine field is given, since in our tests at Eu and Gd its contact part was 3 to 8 times the whole measured field.", "The remaining notes are on the crystal's structure and ground state.", "Its Eu has a moment of about 6 μB, which marks it as trivalent, or nearly so. The real trivalent ion has no moment in its ground state, since its orbital moment, which is left out here, cancels its spin. r²SCAN also puts its one empty majority-spin 4f level at or just above the Fermi level, which closes any real gap or makes it far too narrow.", "The magnetic order is undecided, since the lowest states are too close to rank with confidence."]}, "run_times": {"this_property": ["r²SCAN single point with electric field gradients (12 atoms, 320 k-points, spin-polarised): 31 s on 16 vCPUs (Intel Xeon)."]}}